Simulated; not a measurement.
{"formula": "Bi2SnF8", "space_group": "C2/m", "property": "Bader charges", "method": {"name": "r²SCAN, with Bader's analysis of the density", "program": "our DFT code", "known_error": "In our tests on over 100 crystals, our DFT code's and VASP's mean charges of an element differed by 0.01 e in the median, and by about 0.3 e at most, in perchlorates, where our DFT code's match a calculation with all the electrons."}, "notes": ["A Bader charge is not an oxidation state: in a salt it's usually smaller, and in an alloy it also counts how the atoms share the space.", "Our own script averages the atoms' charges, and gives any maximum of the density on a bond between two like atoms of a non-metal or metalloid to those atoms.", "The values leave out spin–orbit coupling.", "The remaining notes are on the crystal's structure and ground state.", "Without spin–orbit coupling, the gap in r²SCAN of a compound of Pb, Bi or Po can be far wider than the real one, as it is in PbTe and Bi₂Te₃.", "With spin–orbit coupling a gap in r²SCAN is usually too narrow, so it needn't be nearer the real one than the gap without."], "values": {"mean_charges_e": {"Bi": 2.28, "Sn": 1.7, "F": -0.78}, "mean_basin_volumes_Å3": {"Bi": 16.0, "Sn": 19.1, "F": 13.4}}, "structure": {"cell": {"a": 7.122, "b": 10.517, "c": 4.349, "beta": 103.3}, "sites": [["Bi", "4g", 0, 0.3192, 0], ["Sn", "2c", 0, 0, 0.5], ["F", "4h", 0, 0.2386, 0.5], ["F", "4i", 0.359, 0, 0.6867], ["F", "8j", 0.1873, 0.1364, 0.0811]], "relaxed_in": "r²SCAN", "starting_structure": "a calculated one from the Alexandria database"}, "ground_state": {"method": "r²SCAN", "program": "our DFT code", "energy_above_hull_meV_per_atom": 73, "magnetic_order": "none"}, "run_times": {"this_property": ["Our DFT code, r²SCAN single point with Bader charges (11 atoms, 288 k-points): 17 s on 4 vCPUs (AMD EPYC)."]}}